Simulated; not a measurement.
{"formula": "YC2", "space_group": "I4/mmm", "property": "Raman spectrum", "method": {"name": "harmonic modes at Γ, from force constants by perturbation theory in r²SCAN", "program": "The DFT code, with our own scripts for the modes and their symmetries", "known_error": "In our tests on 8 metals, half of 23 measured Raman lines were met within 2.1%, but three were 13 to 15% off."}, "notes": ["Only a few kinds of bond are examined in naming a mode's motion, so it may also stretch others.", "The lines' areas aren't calculated.", "The k-points can move a metal's low modes far: in our tests a denser mesh raised one by half in one metal, and made a large imaginary one real in another.", "The remaining notes are on the crystal's structure and ground state.", "A real form can lie above another if it is made at high pressure or temperature. DFT can also misrank two forms, as r²SCAN puts rutile above anatase, and hcp Co above bcc."], "caution": "Some of these results are doubtful; see the notes after them.", "values": {"lines_allowed_by_symmetry": 2, "strongest_line_cm-1": null, "strongest_line_percent_of_area": null, "strongest_line_efficiency_1e-9_per_cm_per_sr": null, "total_efficiency_1e-9_per_cm_per_sr": null, "lines": [{"frequency_cm-1": 462, "symmetry": "Eg", "kinetic_energy_and_motion": "C 100%; turns C₂ groups"}, {"frequency_cm-1": 1677, "symmetry": "A1g", "kinetic_energy_and_motion": "C 100%; stretches C–C"}], "optical_modes_by_where_symmetry_allows_them": {"Raman": "A1g + Eg", "infrared": "A2u + Eu"}}, "structure": {"cell": {"a": 3.676, "c": 6.186}, "sites": [["Y", "2a", 0, 0, 0], ["C", "4e", 0, 0, 0.3955]], "relaxed_in": "r²SCAN", "starting_structure": "a measured one from the Crystallography Open Database"}, "ground_state": {"method": "r²SCAN", "program": "dft", "energy_above_hull_meV_per_atom": 53, "magnetic_order": "none"}, "notes_on_the_results": {"notes": ["In r²SCAN the crystal has no gap, so any laser would be in resonance.", "A separate calculation of its harmonic spectrum, by frozen waves, found no imaginary mode at its own wavevectors.", "The remaining notes are on the crystal's structure and ground state.", "Another structure of this formula, one from OQMD in space group C2/m, lies 20 meV per atom below the crystal."]}, "run_times": {"this_property": ["r²SCAN DFPT Γ-point phonons with their ground state (3 atoms, 5,488 k-points): 74 s on 16 vCPUs (AMD EPYC)."]}}